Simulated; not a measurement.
{"formula": "K3Ce(PO4)2", "space_group": "P2_1/m", "property": "effective masses", "method": {"name": "r²SCAN+U without spin–orbit coupling or phonons, as the bare bands' conductivity masses, averaged over each edge's carriers at 300 K", "program": "The DFT code and BoltzTraP2 26.3.1"}, "notes": ["A carrier's mass is the harmonic mean over directions.", "The distance to the next band is the least at one k-point, among the states within 0.1 eV of the edge.", "A density-of-states mass is that of one band with both spins which would hold as many carriers.", "The moments are held in their order, which a real crystal may have lost at 300 K. Another order, even of nearly the same energy, can halve or double a heavy mass.", "Values are capped at 50 mₑ. A heavier mass is only rough, and the interpolation's noise can make it far too light.", "These masses can depend strongly on the U, and with the same U two codes differed by a quarter in one of our tests. Real carriers in such a crystal may hop as small polarons, which are left out.", "Coordinates of k are in the reciprocal axes of the conventional cell.", "The remaining notes are on the crystal's structure and ground state.", "In our tests on UO₂, CeO₂ and CeF₃, the gap in r²SCAN+U was about 1 to 3 eV too narrow (against the measured gaps in Chen and Kaltsoyannis, J. Phys. Chem. C 126, 11426, 2022; Lukens et al., Chemical Science, 2023; and Itoh et al., Journal of Luminescence, 2009).", "r²SCAN+U can choose the wrong magnetic order, or give one to a crystal that really has none."], "caution": "Some of these results are doubtful; see the notes after them.", "structure": {"cell": {"a": 7.457, "b": 5.662, "c": 9.615, "beta": 90.85}, "sites": [["K", "2e", 0.0089, 0.25, 0.1907], ["K", "2e", 0.3, 0.25, 0.9165], ["K", "2e", 0.8615, 0.25, 0.5939], ["Ce", "2e", 0.5086, 0.25, 0.2912], ["P", "2e", 0.3006, 0.25, 0.5743], ["P", "2e", 0.7382, 0.25, 0.9145], ["O", "2e", 0.2148, 0.25, 0.4268], ["O", "2e", 0.5059, 0.25, 0.5572], ["O", "2e", 0.6809, 0.25, 0.0687], ["O", "2e", 0.9415, 0.25, 0.901], ["O", "4f", 0.2423, 0.0271, 0.6546], ["O", "4f", 0.3414, 0.5275, 0.1578]], "relaxed_in": "r²SCAN+U (U = 1 eV on Ce)", "starting_structure": "a measured one from the Crystallography Open Database"}, "values": {"electron_mass_mₑ": "over 50", "electron_masses_by_direction_mₑ": {"along b": "over 50", "along c": "over 50", "along a": "over 50"}, "electron_density_of_states_mass_mₑ": 22, "effective_density_of_conduction_states_at_300_K_per_cm3": 2.6e+21, "conduction_bottom_at": "zone-boundary point k = (0.5, 0, 0)", "distance_to_the_next_conduction_band_of_its_spin_eV": 0.0, "distance_to_the_conduction_bottom_of_the_other_spin_eV": 0.83, "hole_mass_mₑ": "over 50", "hole_masses_by_direction_mₑ": {"along b": "over 50", "along a": "over 50", "along c": "over 50"}, "hole_density_of_states_mass_mₑ": 24, "effective_density_of_valence_states_at_300_K_per_cm3": 3e+21, "valence_top_at": "zone-boundary point k = (0, 0.5, 0)", "distance_to_the_next_valence_band_of_its_spin_eV": 0.0, "distance_to_the_valence_top_of_the_other_spin_eV": 2.27}, "ground_state": {"method": "r²SCAN+U", "program": "dft", "energy_above_hull_meV_per_atom": 0, "magnetic_order": "ferromagnetic", "kind_of_order_is_decided_in_this_method": false}, "notes_on_the_results": {"notes": ["Electrons, whose edge lies at the zone-boundary point k = (0.5, 0, 0): 82 mₑ along b, 120 along c and 1800 along a, with a harmonic mean of 140. Their density-of-states mass, that of one band with both spins which would hold as many carriers as all their valleys do, is 22.3 mₑ. At the edge's own wavevector, the next band of its spin lies 0.01 eV higher. Among the states within 0.1 eV of the edge, that vertical distance falls to zero. The other spin's edge lies about 0.83 eV higher.", "Holes, whose edge lies at the zone-boundary point k = (0, 0.5, 0): 70 mₑ along b, 9100 along a and 24000 along c, with a harmonic mean of 210. Their density-of-states mass, that of one band with both spins which would hold as many carriers as all their valleys do, is 24.4 mₑ. Two bands of one spin meet at the edge. The other spin's edge lies about 2.27 eV lower.", "The gap of these bands, 2.10 eV, is well under HSE06's, 4.83, so their edges may be other states than the real ones, or have other shapes.", "The conduction band may be cerium's 4f, which r²SCAN misplaces.", "The remaining notes are on the crystal's structure and ground state.", "The magnetic order is undecided, since the lowest states are too close to rank with confidence."], "on_the_method": {"known_error": "We have no test on magnets or on bands as narrow as its electrons' and holes', whose masses depend strongly on the functional and the U, and whose real carriers often hop as small polarons."}}, "run_times": {"this_property": ["r²SCAN+U single point with band energies, 5 runs (28 atoms, 90 k-points, spin-polarised): from 45 s (bands at 1 k-point) to 3.1 min (bands at 320 k-points) on 16 vCPUs (AMD EPYC), summing to 8.4 min.", "BoltzTraP2, band interpolation and Boltzmann transport (28 atoms, 8 bands, 39 irreducible k-points): 4 s on 4 vCPUs (Intel Xeon).", "Together these used 2.3 vCPU-hours."]}}